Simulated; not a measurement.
{"formula": "NaSrFe2Cl8", "space_group": "C2/m", "property": "relaxed structure and formation energy", "method": {"name": "r²SCAN+U+rVV10 (U = 2.5 eV on Fe)", "program": "dft", "known_error": "On oxides and halides with a U in our tests, it missed measured formation enthalpies by 0.03 eV per atom and volumes by 2% on average. Its competing phases and elements may have used any of our builds. Put on one zero, their energies agreed within 0.13 meV per atom in nine of ten, but about one magnetic run in fifty ended in another state."}, "notes": ["A learned potential took the relaxation's first steps, and DFT finished it. No distortion of lower symmetry was looked for, except any that an order of spins or orbitals brings, so the crystal may be unstable against one.", "The hull is built from a list of measured and predicted phases of these elements, in the same method. Most of those were relaxed by a learned potential and then loosely by DFT, which in a few left the potential's cell as it was.", "The energies of the metals with a U, and of O₂, F₂ and Cl₂, each have a shift that is fitted to measured formation enthalpies.", "The states at the Fermi level are averaged over about 0.1 eV.", "A label such as Cl1 counts that element's sites, in the structure's order.", "Through its 6 Cl, Na shares edges with 2 Sr, and corners with 6 Fe. Through its 6 Cl, Sr shares edges with 2 Na, and corners with 6 Fe. Through its 4 Cl, Fe shares corners with 3 Na and 3 Sr.", "The formation energy is relative to bcc Na, fcc Sr (ferromagnetic in r²SCAN+rVV10, unlike the real metal; the moments lower that metal by about 8 meV per Sr atom), Fe's fitted energy and Cl₂'s fitted energy.", "Our list of phases has no other structure of this formula, so none was compared.", "r²SCAN+U+rVV10 can choose the wrong magnetic order, or give one to a crystal that really has none.", "With a U, an order of the d orbitals can distort a crystal far more than it really does."], "caution": "Some of these results are doubtful; see the notes after them.", "values": {"formation_energy_eV_per_atom": -1.623, "energy_above_hull_meV_per_atom": 95, "band_gap_eV": 0.0, "states_at_fermi_level_per_eV_per_atom": 0.84, "unenhanced_sommerfeld_coefficient_mJ_per_K2_per_mol_of_atoms": 1.98, "density_g_per_cm3": 2.56, "volume_Å3_per_atom": 27.32, "magnetic_order": "ferromagnetic", "kind_of_order_is_decided_in_this_method": false, "net_moment_μB_per_formula_unit": 9.0, "dimensions_of_bonding": 3, "is_polar": false, "nearest_neighbours_Å": {"Fe–Cl": 2.2, "Na–Cl": 2.72, "Sr–Cl": 2.9}, "neighbours": {"Na": "6 Cl (2 at 2.72 and 4 at 2.79 Å) [NaCl₆ octahedron, angles 82 to 98°]", "Sr": "6 Cl (2 at 2.90 and 4 at 2.91 Å) [SrCl₆ octahedron, angles 78 to 102°]", "Fe": "4 Cl (1 at 2.20, 1 at 2.27 and 2 at 2.30 Å) [FeCl₄ tetrahedron, angles 103 to 125°]", "Cl1": "1 Fe at 2.20 Å and 1 Na at 2.72 Å", "Cl2": "1 Fe at 2.27 Å and 1 Sr at 2.90 Å", "Cl3": "1 Fe at 2.30 Å, 1 Na at 2.79 Å and 1 Sr at 2.91 Å"}, "lowest_mixture_of_other_formulas": [{"formula": "FeCl3", "space_group": "R-3", "share_of_atoms": 0.333, "formation_energy_eV_per_atom": -1.054, "structure_is_from": "the Materials Project"}, {"formula": "FeCl2", "space_group": "C2/m", "share_of_atoms": 0.25, "formation_energy_eV_per_atom": -1.217, "structure_is_from": "the Materials Project"}, {"formula": "SrCl2", "space_group": "Pnma", "share_of_atoms": 0.25, "formation_energy_eV_per_atom": -2.857, "structure_is_by_analogy": true}, {"formula": "NaCl", "space_group": "Fm-3m", "share_of_atoms": 0.167, "formation_energy_eV_per_atom": -2.091, "structure_is_from": "the Materials Project"}], "energy_above_that_mixture_meV_per_atom": 95}, "structure": {"cell": {"a": 10.115, "b": 7.438, "c": 8.718, "beta": 91.15}, "sites": [["Na", "2a", 0, 0, 0], ["Sr", "2c", 0, 0, 0.5], ["Fe", "4i", 0.378, 0, 0.2365], ["Cl", "4i", 0.2689, 0, 0.0151], ["Cl", "4i", 0.2848, 0, 0.4713], ["Cl", "8j", 0.0078, 0.2467, 0.2418]], "relaxed_in": "r²SCAN+U+rVV10 (U = 2.5 eV on Fe)", "before_relaxation": {"source": "a calculated one from the Alexandria database", "space_group": "P-3m1", "cell": {"a": 7.335, "c": 8.267}, "sites": [["Na", "1a", 0, 0, 0], ["Sr", "1b", 0, 0, 0.5], ["Fe", "2d", "1/3", "2/3", 0.33], ["Cl", "2d", "1/3", "2/3", 0.5938], ["Cl", "6i", 0.1637, 0.8363, 0.2403]]}}, "notes_on_the_results": {"notes": ["The crystal's relaxation moved far from the starting structure.", "The crystal's relaxation began in space group P-3m1 with 12 atoms in the primitive cell, and didn't keep that symmetry.", "The SrCl₂ in the mixture lies 9 meV per atom below a measured form, which is in space group Fm-3m (COD 1541509).", "The magnetic order is undecided, since the lowest states are too close to rank with confidence.", "Occupations of the d shells' natural orbitals, out of 1 for each spin, with U = 2.5 eV on Fe: Fe, majority 1.00 × 4, 0.99 and minority 0.59, 0.18, 0.13, 0.12, 0.08.", "The electrons with a U may settle in several states, and this is the lowest that a search found in this cell. The orbitals with a U have less symmetry than the starting structure, and the atoms were free to follow.", "Its Fermi level lies less than 0.1 eV above a gap of about 1.2 eV, with 1 electron between them for every 12 atoms, and less than 0.1 eV below a gap of about 1.6 eV, with 1 hole between them for every 12 atoms.", "The crystal comes out as a metal with its U, which suits insulators: a U favours moments, and an order of charges or orbitals that would open a gap can be missed."]}, "run_times": {"relaxation_and_ground_state": ["The learned potential PET-OMat, first guess at the structure, which DFT may not use (12 atoms): 7 s on 4 vCPUs (AMD EPYC).", "r²SCAN+U+rVV10 single point, 3 runs (12 atoms, spin-polarised): from 38 s (4×4×4 k-mesh, light settings) to 3.5 min (36 k-points) on 4 vCPUs (Intel Xeon), summing to 5.1 min.", "r²SCAN+U+rVV10 search for the lowest filling of the orbitals, 3 runs (12 atoms, spin-polarised, light settings): from 40 s (8 k-points) to 7.4 min (9 k-points) on 4 vCPUs (Intel Xeon), summing to 15 min.", "r²SCAN+U+rVV10 single point, 6 runs (12 atoms, spin-polarised): from 16 s (18 k-points, light settings) to 58 s (36 k-points) on 4 vCPUs (Intel Xeon), summing to 3.2 min.", "r²SCAN+U+rVV10 single point, 19 runs: from 8 s (12 atoms, 60 k-points, light settings) to 39 s (24 atoms, 32 k-points, spin-polarised, light settings) on 16 vCPUs, summing to 5.8 min.", "r²SCAN+U+rVV10 relaxation, 5 runs (spin-polarised): from 24 s (12 atoms, 5×5×5 k-mesh, 9 steps) to 3.8 min (12 atoms, 5×5×5 k-mesh, 20 steps) on 16 vCPUs, summing to 7.7 min.", "r²SCAN+U+rVV10 single point with band energies, 2 runs (12 atoms, 288 k-points, spin-polarised): 18 s (bands at 7 k-points) and 63 s (bands at 373 k-points) on 16 vCPUs.", "Together these used 5.5 vCPU-hours."]}}